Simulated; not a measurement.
{"formula": "MgHgSi2P4", "space_group": "I-4", "property": "point defect", "of": {"defect": "C on P's site"}, "method": {"name": "r²SCAN supercell at one k-point, searched from several starting structures in PBEsol, corrected for its size, and set against HSE06's band edges", "program": "VASP 6.6.1, with our DFT code for the band edges and the permittivity, and pydefect 0.10.1 for the correction", "known_error": "Twenty-four acceptors' levels were 0.26 eV from measured ones on average, and mostly too deep; formation energies were 0.5 eV off for Schottky and Frenkel pairs, nearly all in halides, and a like calculation of neutral oxygen vacancies was 0.8 eV off."}, "notes": ["Charges from +1 to −1 were calculated, in a supercell of 48 atoms whose images lie 10.4 Å apart. There, at one mean-value k-point, away from Γ, VASP relaxed ten defect structures with PBEsol, and then, with r²SCAN, the best at each charge that the defect held. A relaxation stops, often at its first step in the second functional, once it is predicted to gain under 4 meV more in the first or 8 meV in the second, and that gain is counted. One that runs out of steps may have up to 50 meV left. The size correction (after Kumagai and Oba) uses a static permittivity of 12.2 to 13.0 by axis.", "Only the nearest neighbours are listed, so longer bonds may be left out.", "The remaining notes are on the crystal's structure and ground state.", "The gap in r²SCAN is typically 20 to 30% too narrow, by our tests."], "caution": "Some of these results are doubtful; see the notes after them.", "values": {"host_band_gap_eV": 2.2, "stable_charges": [1, -1], "further_charges_may_be_stable": true, "transition_levels": [{"charges": "+1/-1", "above_valence_band_eV": 0.48, "below_conduction_band_eV": 1.72}], "formation_energy_with_fermi_level_at_valence_band_top_eV": {"+1": 2.36, "-1": 3.33}, "formation_energy_with_fermi_level_in_mid_gap_eV": 2.23, "growth_for_these_energies": {"favours_the_defect": "most", "chemical_potentials_from_elements_at_0_K_eV": {"C": -0.28, "P": -0.1}, "in_equilibrium_with": ["elemental Hg", "solid MgSiP₂ from the Materials Project", "solid SiC from the Materials Project", "solid MgP₄ from the Materials Project"]}}, "structure": {"cell": {"a": 5.675, "c": 10.427}, "sites": [["Mg", "2a", 0, 0, 0], ["Hg", "2c", 0, 0.5, 0.25], ["Si", "2b", 0, 0, 0.5], ["Si", "2d", 0, 0.5, 0.75], ["P", "8g", 0.2064, 0.7467, 0.6231]], "relaxed_in": "r²SCAN", "starting_structure": "a calculated one from the Open Quantum Materials Database"}, "ground_state": {"method": "r²SCAN", "program": "our DFT code", "energy_above_hull_meV_per_atom": 0, "magnetic_order": "none"}, "notes_on_the_results": {"notes": ["Aligned by the mean electrostatic potential, HSE06's valence-band top lies 0.30 eV below r²SCAN's, and its conduction-band bottom 0.10 eV above r²SCAN's, whose gap is 1.81 eV with the supercell's settings. These values leave out spin–orbit coupling, which hardly changes the ground state's gap. Unless it is said below, a deep level stays put while those edges move, so its depth changes by that edge's shift.", "The level (+1/−1) is where those two charges cross, but the charge 0 may be stable between them, since the search for a trapped hole found only one that has at most a quarter of its orbital on any one atom, and whose depth this method can't give. The charge of +1 may not be stable at all, since the state at a charge of 0 may lie lower.", "At a charge of −1, it has 2 Si at 1.85 Å, 1 Mg at 2.22 Å and 1 Hg at 2.31 Å, where P had 2 Si at 2.25 Å, 1 Mg at 2.53 Å and 1 Hg at 2.57 Å. At a charge of +1, it has 2 Si at 1.90 Å, 1 P at 1.92 Å and 1 Mg at 2.26 Å, where P had 2 Si at 2.25 Å, 1 Mg at 2.53 Å and 1 Hg at 2.57 Å (of which 1 Hg is now 3.90 Å away), and lies 0.9 Å off the site, and one P atom has moved 0.9 Å towards the defect's site.", "These further numbers aren't settled. By r²SCAN's own states, at +1, 0 and −1, (0/−1) lies 0.82 eV inside the valence band. At a charge of 0 the search for a trapped hole found one that is bound by 0.27 eV, but only 20% of it lies on its leading atom. The distortion that traps the hole costs 0.17 eV, so that its light would peak at 1.75 eV."]}, "run_times": {"this_property": ["Our DFT code, r²SCAN single point (8 atoms, 4×4×4 k-mesh): 7 s on 4 vCPUs (AMD EPYC).", "Our DFT code, HSE06 single point with band energies (8 atoms, 4×4×4 k-mesh, bands at 6 k-points): 59 s on 16 vCPUs (AMD EPYC).", "Our DFT code, r²SCAN single point with band energies (8 atoms, 5×5×5 k-mesh, bands at 4 k-points): 7 s on 4 vCPUs (AMD EPYC).", "Our DFT code, r²SCAN DFPT Γ-point phonons, permittivity and Born charges with their ground state (8 atoms, 5×5×5 k-mesh, further k-points of its own for the field's response): 32 s on 16 vCPUs (AMD EPYC).", "pydefect, finite-size charge corrections, 14 runs: 2 to 3 s each on 4 vCPUs (AMD EPYC), summing to 32 s.", "Its runs, timed or not, include those on the perfect crystal, and any on an element, but not those behind its hull of competing phases."]}}